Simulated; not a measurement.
{"series": "Ions by the loss of X from CFBr2X, in the gas", "what_changes": "the ligand X", "about": "These values are gathered from the members' own records, and the series may have further members that aren't given here. A pair of members is compared in the methods that have both. The methods disagree on it if two put it in opposite orders, each by more than any stated margin, and it's otherwise too close to tell if one is within that margin. Signs are counted likewise. A percentage is null where the mean size is within the margin. Agreement between methods doesn't show that they're right.", "quantities": [{"quantity": "the threshold at 0 K of dissociative attachment, with the electron on what is lost, in eV", "methods_and_checks": ["A threshold is the least energy that an electron has to bring for the parts at rest, with no barrier or resonance calculated, and a negative one means that the step gives out energy. Single points in PySCF, in a triple-zeta basis with diffuse functions (quadruple zeta for CCSD(T)), on ωB97X-D3(BJ) structures, with a shared spin–orbit shift and, unless the value is vertical, zero-point energy. A member may never have been made. Each ion has the lowest form that any start reached. Other isomers weren't searched for, and may lie lower. Thresholds of attachment aren't checked against measurements."], "members": [{"member": "e⁻ + CHFBr2 → CFBr2 + H⁻ (X = H)", "ωB97M-V": 3.35, "PBE0-D3(BJ)": 3.34, "r²SCAN-D4": 3.18, "B2GP-PLYP-D3(BJ)": 3.51, "CCSD(T)": 3.39}, {"member": "e⁻ + CFClBr2 → CFBr2 + Cl⁻ (X = Cl)", "ωB97M-V": -0.35, "PBE0-D3(BJ)": -0.43, "r²SCAN-D4": -0.55, "B2GP-PLYP-D3(BJ)": -0.42, "CCSD(T)": -0.36}, {"member": "e⁻ + CFBr2I → CFBr2 + I⁻ (X = I)", "ωB97M-V": -1.1, "PBE0-D3(BJ)": -1.18, "r²SCAN-D4": -1.31, "B2GP-PLYP-D3(BJ)": -1.07, "CCSD(T)": -1.09}], "agreement": {"margin": 0.05, "all methods": {"on_each_member's_sign": {"agree": 3, "disagree": 0}, "on_each_pair's_order": {"agree": 3, "disagree": 0}}, "PBE0-D3(BJ) against ωB97M-V": {"on_each_member's_sign": {"agree": 3, "disagree": 0}, "on_each_pair's_order": {"agree": 3, "disagree": 0}, "mean_difference": -0.0567, "mean_absolute_difference_as_percent_of_the_mean_size": 3.5, "mean_absolute_difference_in_changes_between_members_as_percent_of_their_mean_size": 1.6}, "r²SCAN-D4 against ωB97M-V": {"on_each_member's_sign": {"agree": 3, "disagree": 0}, "on_each_pair's_order": {"agree": 3, "disagree": 0}, "mean_difference": -0.193, "mean_absolute_difference_as_percent_of_the_mean_size": 12.1, "mean_absolute_difference_in_changes_between_members_as_percent_of_their_mean_size": 0.9}, "B2GP-PLYP-D3(BJ) against ωB97M-V": {"on_each_member's_sign": {"agree": 3, "disagree": 0}, "on_each_pair's_order": {"agree": 3, "disagree": 0}, "mean_difference": 0.04, "mean_absolute_difference_as_percent_of_the_mean_size": 5.4, "mean_absolute_difference_in_changes_between_members_as_percent_of_their_mean_size": 5.2}, "CCSD(T) against ωB97M-V": {"on_each_member's_sign": {"agree": 3, "disagree": 0}, "on_each_pair's_order": {"agree": 3, "disagree": 0}, "mean_difference": 0.0133, "mean_absolute_difference_as_percent_of_the_mean_size": 1.3, "mean_absolute_difference_in_changes_between_members_as_percent_of_their_mean_size": 1.1}}}, {"quantity": "the threshold at 0 K of dissociative ionisation, in eV", "methods_and_checks": ["A threshold is the least energy that an electron has to bring for the parts at rest, with no barrier or resonance calculated, and a negative one means that the step gives out energy. Single points in PySCF, in a triple-zeta basis with diffuse functions (quadruple zeta for CCSD(T)), on ωB97X-D3(BJ) structures, with a shared spin–orbit shift and, unless the value is vertical, zero-point energy. A member may never have been made. Each ion has the lowest form that any start reached. Other isomers weren't searched for, and may lie lower. The check that follows covers only the members that are marked as within it. On 16 measured thresholds of dissociative ionisation (of halomethanes, three hydrides and three carbonyls), ωB97M-V is off by a mean of 0.25 eV (2.1%), which passes the limit of 3% that was set beforehand, as do its trends."], "members": [{"member": "e⁻ + CHFBr2 → CFBr2⁺ + H + 2 e⁻ (X = H)", "note": "It's within the check.", "ωB97M-V": 12.04, "PBE0-D3(BJ)": 11.95, "r²SCAN-D4": 11.88, "B2GP-PLYP-D3(BJ)": 11.98, "CCSD(T)": 12.13}, {"member": "e⁻ + CFClBr2 → CFBr2⁺ + Cl + 2 e⁻ (X = Cl)", "note": "It's within the check.", "ωB97M-V": 11.16, "PBE0-D3(BJ)": 11.12, "r²SCAN-D4": 11.05, "B2GP-PLYP-D3(BJ)": 11.05, "CCSD(T)": 11.17}, {"member": "e⁻ + CFBr2I → CFBr2⁺ + I + 2 e⁻ (X = I)", "note": "It's within the check.", "ωB97M-V": 9.75, "PBE0-D3(BJ)": 9.81, "r²SCAN-D4": 9.72, "B2GP-PLYP-D3(BJ)": 9.81, "CCSD(T)": 9.86}], "agreement": {"margin": 0.05, "all methods": {"on_each_member's_sign": {"agree": 3, "disagree": 0}, "on_each_pair's_order": {"agree": 3, "disagree": 0}}, "PBE0-D3(BJ) against ωB97M-V": {"on_each_member's_sign": {"agree": 3, "disagree": 0}, "on_each_pair's_order": {"agree": 3, "disagree": 0}, "mean_difference": -0.0233, "mean_absolute_difference_as_percent_of_the_mean_size": 0.6, "mean_absolute_difference_in_changes_between_members_as_percent_of_their_mean_size": 6.6}, "r²SCAN-D4 against ωB97M-V": {"on_each_member's_sign": {"agree": 3, "disagree": 0}, "on_each_pair's_order": {"agree": 3, "disagree": 0}, "mean_difference": -0.1, "mean_absolute_difference_as_percent_of_the_mean_size": 0.9, "mean_absolute_difference_in_changes_between_members_as_percent_of_their_mean_size": 5.7}, "B2GP-PLYP-D3(BJ) against ωB97M-V": {"on_each_member's_sign": {"agree": 3, "disagree": 0}, "on_each_pair's_order": {"agree": 3, "disagree": 0}, "mean_difference": -0.0367, "mean_absolute_difference_as_percent_of_the_mean_size": 0.7, "mean_absolute_difference_in_changes_between_members_as_percent_of_their_mean_size": 7.4}, "CCSD(T) against ωB97M-V": {"on_each_member's_sign": {"agree": 3, "disagree": 0}, "on_each_pair's_order": {"agree": 3, "disagree": 0}, "mean_difference": 0.07, "mean_absolute_difference_as_percent_of_the_mean_size": 0.6, "mean_absolute_difference_in_changes_between_members_as_percent_of_their_mean_size": 4.4}}}, {"quantity": "the threshold at 0 K of dissociative attachment, with the electron on what remains, in eV", "methods_and_checks": ["A threshold is the least energy that an electron has to bring for the parts at rest, with no barrier or resonance calculated, and a negative one means that the step gives out energy. Single points in PySCF, in a triple-zeta basis with diffuse functions (quadruple zeta for CCSD(T)), on ωB97X-D3(BJ) structures, with a shared spin–orbit shift and, unless the value is vertical, zero-point energy. A member may never have been made. Each ion has the lowest form that any start reached. Other isomers weren't searched for, and may lie lower. Thresholds of attachment aren't checked against measurements."], "members": [{"member": "e⁻ + CHFBr2 → CFBr2⁻ + H (X = H)", "ωB97M-V": 1.77, "PBE0-D3(BJ)": 1.75, "r²SCAN-D4": 1.57, "B2GP-PLYP-D3(BJ)": 1.75, "CCSD(T)": 1.74}, {"member": "e⁻ + CFClBr2 → CFBr2⁻ + Cl (X = Cl)", "ωB97M-V": 0.89, "PBE0-D3(BJ)": 0.92, "r²SCAN-D4": 0.74, "B2GP-PLYP-D3(BJ)": 0.83, "CCSD(T)": 0.79}, {"member": "e⁻ + CFBr2I → CFBr2⁻ + I (X = I)", "ωB97M-V": -0.52, "PBE0-D3(BJ)": -0.39, "r²SCAN-D4": -0.59, "B2GP-PLYP-D3(BJ)": -0.41, "CCSD(T)": -0.53}], "agreement": {"margin": 0.05, "all methods": {"on_each_member's_sign": {"agree": 3, "disagree": 0}, "on_each_pair's_order": {"agree": 3, "disagree": 0}}, "PBE0-D3(BJ) against ωB97M-V": {"on_each_member's_sign": {"agree": 3, "disagree": 0}, "on_each_pair's_order": {"agree": 3, "disagree": 0}, "mean_difference": 0.0467, "mean_absolute_difference_as_percent_of_the_mean_size": 5.7, "mean_absolute_difference_in_changes_between_members_as_percent_of_their_mean_size": 6.6}, "r²SCAN-D4 against ωB97M-V": {"on_each_member's_sign": {"agree": 3, "disagree": 0}, "on_each_pair's_order": {"agree": 3, "disagree": 0}, "mean_difference": -0.14, "mean_absolute_difference_as_percent_of_the_mean_size": 13.2, "mean_absolute_difference_in_changes_between_members_as_percent_of_their_mean_size": 5.7}, "B2GP-PLYP-D3(BJ) against ωB97M-V": {"on_each_member's_sign": {"agree": 3, "disagree": 0}, "on_each_pair's_order": {"agree": 3, "disagree": 0}, "mean_difference": 0.01, "mean_absolute_difference_as_percent_of_the_mean_size": 6.0, "mean_absolute_difference_in_changes_between_members_as_percent_of_their_mean_size": 7.4}, "CCSD(T) against ωB97M-V": {"on_each_member's_sign": {"agree": 3, "disagree": 0}, "on_each_pair's_order": {"agree": 3, "disagree": 0}, "mean_difference": -0.0467, "mean_absolute_difference_as_percent_of_the_mean_size": 4.4, "mean_absolute_difference_in_changes_between_members_as_percent_of_their_mean_size": 3.9}}}]}